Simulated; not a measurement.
{"formula": "MnNiAs2", "space_group": "Pmn2_1", "property": "plasma frequency and Fermi velocity", "method": {"name": "r²SCAN", "program": "The DFT code and BoltzTraP2 26.3.1", "known_error": "In our tests on 28 metals, its plasma frequencies missed the measured ones by 13% in the median and were mostly too high, most of all in the magnets Fe and FeSn, at 1.7 and 2.6 times the measured."}, "notes": ["BoltzTraP2 interpolated the bands from 4706 irreducible k-points. The sums over the Fermi surface are at 300 K, without spin–orbit coupling, averaged over magnetic domains. The plasma frequency is Drude's, unscreened. All electrons are taken to have one mean free path λ, which isn't calculated. Correlations that make electrons heavier are left out.", "These are the figures of the magnetic order that is given, and can change much with that order.", "The remaining notes are on the crystal's structure and ground state.", "r²SCAN can give a metal moments that are too large, or that the real one lacks, and can choose the wrong order."], "caution": "The crystal's structure or ground state is in some doubt; see the notes after the results.", "values": {"plasma_frequency_eV": 3.56, "rms_fermi_velocity_1e5_m_per_s": 4.2, "resistivity_times_mean_free_path_1e-16_ohm_m2": 17.3, "lowest_plasma_frequency_eV": 3.13, "highest_plasma_frequency_eV": 4.11, "resistivity_times_mean_free_path_along_best_axis_1e-16_ohm_m2": 12.8, "resistivity_times_mean_free_path_along_worst_axis_1e-16_ohm_m2": 22.5}, "structure": {"cell": {"a": 3.682, "b": 5.261, "c": 6.387}, "sites": [["Mn", "2a", 0, 0.2466, 0], ["Ni", "2a", 0, 0.7485, 0.022], ["As", "2a", 0, 0.0353, 0.3494], ["As", "2a", 0, 0.49, 0.6709]], "relaxed_in": "r²SCAN", "starting_structure": "a calculated one from the Open Quantum Materials Database"}, "ground_state": {"method": "r²SCAN", "program": "dft", "energy_above_hull_meV_per_atom": 57, "magnetic_order": "antiferromagnetic"}, "notes_on_the_results": {"notes": ["The plasma frequency is 4.11 eV along a, 3.36 along b and 3.13 along c, with a root mean square of 3.56. On their own k-mesh, these sums have 0.43 states per eV and atom at the Fermi level.", "The resistivity times λ is 12.8 × 10⁻¹⁶ Ω m² along a, 19.7 along b and 22.5 along c, with a harmonic mean of 17.3.", "The remaining notes are on the crystal's structure and ground state.", "The crystal's relaxation moved far from the starting structure.", "A non-collinear magnetic order, of which none was calculated, is likely to be lower.", "In its magnetic order, a distortion shifts atoms by up to 0.01 Å, which is averaged out in the structure that is given."]}, "run_times": {"this_property": ["r²SCAN single point with band energies, 23 runs (16 atoms, 360 k-points, spin-polarised): from 62 s (bands at 88 k-points) to 3.0 min (bands at 425 k-points) on 16 vCPUs (AMD EPYC), summing to 52 min.", "BoltzTraP2, band interpolation and Boltzmann transport, 4 runs (16 atoms, 18 bands): from 4 s (88 irreducible k-points) to 13 s (1,700 irreducible k-points) on 4 vCPUs (AMD EPYC), summing to 28 s.", "BoltzTraP2, band interpolation and Boltzmann transport (16 atoms, 18 bands, 4,706 irreducible k-points): 54 s on 32 vCPUs (AMD EPYC).", "Together these used 14 vCPU-hours."]}}